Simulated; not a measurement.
{"formula": "Ba2CaCr2F14", "space_group": "P2/c", "property": "electric field gradients and quadrupole couplings", "method": {"name": "r²SCAN+U (U = 1 eV on Cr)", "program": "dft", "known_error": "In our tests on 74 crystals, none a known magnet or with a U, 83 quadrupole couplings lay typically 10% from the measured ones, but small ones can be far off, and in four salts with nearly degenerate d orbitals Fe's Mössbauer splittings were mostly 1.6 to 3 times too large."}, "notes": ["The gradients are for atoms at rest. Vzz is the tensor's principal value of largest size. A coupling is the size of eQVzz/h, for the isotope's tabulated quadrupole moment Q (Stone, IAEA, INDC(NDS)-0833, 2021). A site's number counts its element's sites in the structure's order.", "The gradients are those of the magnetic state, whose order, uneven filling of the orbitals or slight distortion can give a site a gradient or an asymmetry that the structure's symmetry forbids. Where it makes a site's atoms differ, the largest is given. An NQR line leaves out the hyperfine field of that order, which would split it.", "The remaining notes are on the crystal's structure and ground state.", "In our tests on five chlorides and bromides, the gap in r²SCAN with a U was up to 1.5 eV too narrow. We have tested no fluoride, whose gap may be several eV too narrow.", "r²SCAN+U can choose the wrong magnetic order, or give one to a crystal that really has none."], "caution": "The crystal's structure or ground state is in some doubt; see the notes after the results.", "values": {"sites": {"Ba": {"Vzz_1e21_V_per_m2": -10.9, "asymmetry": 0.45, "Vzz_axis": "at 14° to its shortest bond (to F)", "isotope": "137Ba", "quadrupole_coupling_size_MHz": 62.1, "highest_NQR_line_MHz": 32.1}, "Ca": {"Vzz_1e21_V_per_m2": 4.7, "asymmetry": 0.72, "isotope": "43Ca", "quadrupole_coupling_size_MHz": 4.63, "highest_NQR_line_MHz": 0.938}, "Cr": {"Vzz_1e21_V_per_m2": -10.1, "asymmetry": 0.46, "isotope": "53Cr", "quadrupole_coupling_size_MHz": 36.6, "highest_NQR_line_MHz": 18.9}, "F1": {"Vzz_1e21_V_per_m2": 9.2, "asymmetry": 0.34}, "F2": {"Vzz_1e21_V_per_m2": 10.2, "asymmetry": 0.31}, "F3": {"Vzz_1e21_V_per_m2": 2.01, "asymmetry": 0.24}, "F4": {"Vzz_1e21_V_per_m2": -9.99, "asymmetry": 0.63}, "F5": {"Vzz_1e21_V_per_m2": 7.7, "asymmetry": 0.56}, "F6": {"Vzz_1e21_V_per_m2": 9.7, "asymmetry": 0.72}, "F7": {"Vzz_1e21_V_per_m2": 9.49, "asymmetry": 0.04}}}, "structure": {"cell": {"a": 5.642, "b": 5.12, "c": 20.514, "beta": 105.79}, "sites": [["Ba", "4g", 0.1865, 0.2366, 0.4282], ["Ca", "2e", 0, 0.7684, 0.25], ["Cr", "4g", 0.3557, 0.1959, 0.616], ["F", "4g", 0.0677, 0.3052, 0.555], ["F", "4g", 0.1661, 0.0484, 0.6685], ["F", "4g", 0.1049, 0.4667, 0.3234], ["F", "4g", 0.3842, 0.4866, 0.6606], ["F", "4g", 0.3061, 0.1042, 0.0629], ["F", "4g", 0.3644, 0.0518, 0.8315], ["F", "4g", 0.5307, 0.3171, 0.556]], "relaxed_in": "r²SCAN+U (U = 1 eV on Cr)", "starting_structure": "a calculated one from the Materials Project"}, "ground_state": {"method": "r²SCAN+U", "program": "dft", "energy_above_hull_meV_per_atom": 83, "magnetic_order": "ferromagnetic", "kind_of_order_is_decided_in_this_method": false}, "notes_on_the_results": {"notes": ["The remaining notes are on the crystal's structure and ground state.", "The crystal's relaxation moved far from the starting structure.", "The magnetic order is undecided, since the lowest states are too close to rank with confidence.", "The electrons with a U may settle in several states, and this is the lowest that a search found in this cell."]}, "run_times": {"this_property": ["r²SCAN+U single point with electric field gradients (38 atoms, 64 k-points, spin-polarised): 81 s on 16 vCPUs (AMD EPYC)."]}}